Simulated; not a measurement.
{"material": "amorphous SiO₂/largely crystalline HfO₂ with an oxide layer of 50% Dy and 50% Pa", "family": "dipole layers between amorphous silica and largely crystalline hafnia", "design": {"dopant": "Dy", "codopant": "Pa", "share": 50}, "added_cations_1e14_per_cm2": {"Dy": 3.63, "Pa": 3.63}, "method": "Learned potentials made this structure. NEP89 quenched the two films, and PET-MAD relaxed them, and then, with every mass set to 25 u, melted the middle of the stack at 5000 K, held it at 3200 K for 4.5 ps, cooled it to 1400 K in 9 ps and then to 100 K, and relaxed it. r²SCAN in our DFT code at 500 eV (PAW, Γ point, dipole correction) then relaxed it for up to 12 steps, towards 0.12 eV/Å. Atoms tagged 0 stayed where the potentials put them, and those tagged 2 moved as one body. The undoped stacks' and crystalline oxides' values were calculated beforehand in our DFT code, with the same PAW files. A threshold shift is the vacuum step of a blank, which is the same stack with a layer of HfO₂, less this stack's. The learned potential is poor for open 4f shells, so it melted Y in place of Dy, and only the DFT relaxation tells the two apart. There Dy is trivalent, with its 4f electrons held in the core, so their levels are left out of the gap.", "check_against_measurements": "This method missed its check: for six elements, differences between mean shifts were 0.32 V off, where 0.25 was allowed and predicting no change gives 0.44. That supports a large change's direction, and not its size. The other quantities are unchecked. Measured with Dy alone, in other stacks: about −0.25 V from a 1 nm cap, of which an unknown share reached the interface (Van Elshocht et al., Journal of Vacuum Science and Technology B 27, 209, 2009). No measured shift was compared for Pa.", "limits": "There is no silicon channel, gate metal or fixed charge, and the layer was put at the interface by hand. The potentials have no explicit long-range electrostatics. PET-MAD's energies favour large dipoles more than r²SCAN's do, so it probably exaggerates differences between layers. The slab's free faces can set its gap. The melt's height is fixed by an assumed volume for each oxide, which the added thickness mostly repeats.", "note": "This is one small glass. Its step scatters from glass to glass by 0.6 to 1.2 V, depending on the layer, so only the mean of many is a prediction. A state's shares are as our DFT code divides it among the atoms, and another division would give other shares.", "caution": "Some of these results are doubtful; see the notes after them.", "zero_of_the_shifts": "The blank only adds HfO₂ to HfO₂, which should shift nothing, yet its vacuum step lies 0.26 ± 0.05 V from that of the stack with no layer, for an unknown cause. So the zero of these shifts is unsure by about that much, and those from the blank were mostly more negative than the measured ones. This layer's mean shift is negative from the blank and positive from the stack with no layer, so the calculation doesn't show which way it moves a threshold.", "threshold_shift_of_all_cells_V": {"mean": -0.192, "standard_error": 0.068, "cells": 128, "mean_from_the_stack_with_no_layer": 0.073}, "r2SCAN": {"vacuum_step_hafnia_less_silica_eV": -1.845, "slab_gap_eV": 2.588, "highest_filled_state_shares": {"O": 0.91, "Si": 0.03, "Hf": 0.0, "Dy": 0.01, "Pa": 0.05}, "lowest_empty_state_shares": {"O": 0.1, "Si": 0.0, "Hf": 0.02, "Dy": 0.0, "Pa": 0.88}, "threshold_shift_V": 0.615, "largest_force_left_eV_per_angstrom": 0.119, "dopants": {"Dy": {"effective_coordination_number": 5.5, "oxygen_bond_angstrom": 2.27, "share_of_its_oxygens_on_Si": 0.38, "share_of_its_oxygens_on_Hf": 0.48}, "Pa": {"effective_coordination_number": 4.36, "oxygen_bond_angstrom": 2.137, "share_of_its_oxygens_on_Si": 0.35, "share_of_its_oxygens_on_Hf": 0.57}}, "Si_O_Si_bridges": 40, "oxygens_on_one_Si": 16, "O_O_bonds": 0}, "structure_from_the_learned_potentials": {"cell_angstrom": [10.5, 10.5, 30.0], "elements": "O Si O O Si Si O O O O O Si O Si O Si O O Si O O O O Si Si O Si O Si O Si O O O Si Si O O Si O O O Si O Si O Si Si Si O O O Si Si O O O Si O O O O O O O Si O O O O O O O O O Hf Hf O O O O O O O O Hf O O O O O O O Hf O O O O O O Hf Hf O O O O Hf O Hf Hf O O O Hf Hf O O O O Hf O O O Hf O Hf O O O Hf Hf Hf O Hf O Hf O Hf Hf Hf Hf O O Hf O Dy Pa Dy Pa O Dy O O O Pa O O O O O O O Dy O O O O Pa", "tags": "100000110010011000101101101111001010101110010001001100001110001000001010212211122222122112221212211112211111122111121221112122222222221111221111111111111111111111111111", "positions_angstrom": [[8.352, 9.454, 9.872], [5.124, 1.172, 6.461], [5.323, 3.706, 8.799], [8.865, 1.651, 6.164], [7.66, 2.62, 6.683], [10.136, 1.412, 7.134], [7.998, 7.825, 11.918], [3.759, 0.111, 10.844], [8.237, 4.099, 6.431], [4.528, 6.225, 8.805], [9.729, 3.66, 12.834], [8.641, 9.618, 8.291], [7.549, 8.554, 5.44], [4.631, 5.399, 18.672], [8.69, 9.34, 13.966], [0.167, 6.698, 8.825], [8.772, 8.165, 7.589], [3.753, 8.69, 9.266], [2.793, 9.877, 9.711], [9.89, 0.076, 8.013], [0.514, 4.308, 10.293], [5.022, 0.891, 13.001], [0.75, 8.021, 8.029], [9.034, 7.956, 13.156], [0.929, 7.784, 11.265], [2.434, 0.303, 8.325], [7.243, 8.737, 10.82], [4.34, 8.73, 12.891], [1.865, 4.834, 11.019], [3.196, 4.329, 10.142], [5.025, 7.752, 8.85], [9.002, 6.321, 5.621], [5.818, 1.979, 10.537], [10.246, 2.674, 8.163], [8.375, 3.445, 11.956], [6.013, 2.256, 8.996], [7.848, 1.948, 12.432], [3.163, 4.462, 7.402], [10.199, 2.957, 9.837], [6.293, 3.135, 14.54], [6.362, 9.84, 11.634], [3.552, 1.296, 6.081], [1.809, 5.321, 7.1], [0.104, 8.124, 12.631], [9.44, 5.14, 6.649], [1.423, 5.681, 8.653], [2.34, 0.419, 6.715], [6.072, 4.474, 13.509], [8.935, 7.883, 5.981], [7.305, 10.165, 7.567], [1.612, 9.12, 10.596], [4.725, 4.187, 12.744], [4.047, 4.688, 8.794], [1.264, 8.144, 6.48], [5.156, 1.198, 8.099], [0.493, 4.634, 6.379], [6.22, 7.87, 9.928], [4.75, 10.034, 12.094], [8.699, 3.368, 10.373], [9.471, 5.82, 8.127], [0.996, 1.225, 6.309], [10.416, 8.448, 5.576], [7.448, 1.435, 16.243], [2.024, 6.709, 6.233], [6.22, 2.295, 5.971], [6.49, 9.203, 6.518], [7.465, 2.416, 8.287], [5.609, 8.139, 7.374], [10.263, 7.233, 10.26], [2.268, 9.375, 6.193], [0.293, 1.796, 10.788], [5.518, 10.246, 5.784], [4.394, 5.054, 24.51], [1.168, 2.776, 18.303], [6.878, 10.303, 22.743], [8.353, 3.304, 24.13], [7.353, 6.943, 20.422], [10.373, 0.92, 16.752], [6.756, 7.66, 16.469], [1.628, 3.3, 22.744], [4.396, 8.552, 24.507], [6.875, 3.305, 22.747], [9.6, 3.312, 22.542], [4.396, 1.553, 24.508], [1.038, 5.144, 20.795], [5.763, 5.054, 23.037], [4.353, 10.306, 22.55], [9.19, 8.898, 16.822], [5.902, 1.605, 20.87], [1.628, 6.8, 22.746], [1.954, 1.548, 24.558], [9.648, 1.556, 24.496], [5.814, 10.076, 18.869], [0.515, 5.051, 23.029], [9.3, 3.532, 19.544], [7.208, 8.555, 24.558], [1.953, 5.048, 24.559], [0.876, 1.513, 20.948], [0.649, 8.581, 20.884], [8.398, 1.401, 20.982], [7.588, 3.112, 20.598], [0.518, 8.55, 23.027], [4.35, 6.806, 22.552], [4.371, 4.071, 19.58], [8.498, 8.693, 20.621], [3.269, 6.96, 15.609], [7.299, 10.359, 20.452], [0.108, 6.584, 16.373], [4.598, 8.449, 19.165], [0.518, 1.55, 23.026], [7.209, 1.553, 24.557], [4.646, 2.058, 17.244], [3.216, 0.932, 19.456], [10.14, 10.018, 15.359], [6.21, 3.317, 16.548], [1.954, 8.552, 24.558], [6.116, 5.774, 14.444], [6.877, 6.803, 22.748], [1.631, 10.301, 22.741], [9.76, 8.794, 19.012], [7.01, 5.054, 20.957], [1.885, 6.442, 11.371], [9.647, 5.056, 24.503], [4.807, 2.15, 19.215], [9.648, 8.552, 24.498], [8.354, 6.802, 24.131], [4.348, 3.309, 22.552], [9.601, 6.804, 22.542], [7.206, 5.053, 24.56], [3.099, 3.299, 24.136], [8.354, 10.302, 24.128], [5.765, 1.553, 23.036], [9.604, 10.304, 22.542], [3.1, 10.3, 24.134], [5.693, 6.624, 19.165], [0.649, 3.291, 20.093], [2.345, 1.181, 12.783], [1.829, 6.949, 20.291], [3.1, 6.8, 24.136], [5.766, 8.554, 23.036], [1.93, 10.31, 20.524], [6.138, 9.87, 14.987], [8.556, 7.016, 18.752], [1.974, 7.688, 16.758], [8.075, 4.235, 16.704], [5.069, 7.625, 14.697], [8.572, 6.544, 16.379], [7.057, 9.838, 17.037], [0.756, 2.216, 13.001], [3.426, 8.953, 17.651], [9.025, 2.375, 17.601], [5.168, 4.9, 17.247], [9.777, 1.094, 14.185], [2.081, 3.877, 12.3], [2.058, 0.99, 17.185], [6.011, 8.504, 20.884], [8.864, 6.792, 14.242], [3.296, 6.385, 18.834], [2.076, 1.915, 15.546], [8.465, 10.446, 18.744], [0.929, 10.172, 18.819], [7.288, 4.516, 12.412], [4.036, 2.527, 11.72], [3.159, 8.586, 20.501], [6.826, 2.739, 18.698], [0.9, 7.451, 18.654], [1.466, 9.404, 15.808], [7.071, 0.808, 13.89]]}, "structure_after_r2SCAN": {"cell_angstrom": [10.5, 10.5, 30.0], "elements": "O Si O O Si Si O O O O O Si O Si O Si O O Si O O O O Si Si O Si O Si O Si O O O Si Si O O Si O O O Si O Si O Si Si Si O O O Si Si O O O Si O O O O O O O Si O O O O O O O O O Hf Hf O O O O O O O O Hf O O O O O O O Hf O O O O O O Hf Hf O O O O Hf O Hf Hf O O O Hf Hf O O O O Hf O O O Hf O Hf O O O Hf Hf Hf O Hf O Hf O Hf Hf Hf Hf O O Hf O Dy Pa Dy Pa O Dy O O O Pa O O O O O O O Dy O O O O Pa", "tags": "100000110010011000101101101111001010101110010001001100001110001000001010212211122222122112221212211112211111122111121221112122222222221111221111111111111111111111111111", "positions_angstrom": [[8.361, 9.47, 9.876], [5.124, 1.172, 6.461], [5.323, 3.706, 8.799], [8.865, 1.651, 6.164], [7.66, 2.62, 6.683], [10.136, 1.412, 7.134], [8.002, 7.79, 11.865], [3.795, 0.114, 10.818], [8.237, 4.099, 6.431], [4.528, 6.225, 8.805], [9.725, 3.703, 12.806], [8.641, 9.618, 8.291], [7.549, 8.554, 5.44], [4.706, 5.487, 18.498], [8.654, 9.294, 13.923], [0.167, 6.698, 8.825], [8.772, 8.165, 7.589], [3.753, 8.69, 9.266], [2.808, 9.888, 9.699], [9.89, 0.076, 8.013], [0.547, 4.316, 10.303], [5.049, 0.924, 12.963], [0.75, 8.021, 8.029], [9.036, 7.94, 13.091], [0.943, 7.807, 11.242], [2.434, 0.303, 8.325], [7.248, 8.746, 10.803], [4.363, 8.746, 12.844], [1.888, 4.863, 11.022], [3.203, 4.337, 10.143], [5.025, 7.752, 8.85], [9.002, 6.321, 5.621], [5.827, 1.972, 10.53], [10.246, 2.674, 8.163], [8.394, 3.505, 11.888], [6.013, 2.256, 8.996], [7.852, 2.007, 12.326], [3.163, 4.462, 7.402], [10.212, 2.988, 9.816], [6.384, 3.145, 14.394], [6.406, 9.856, 11.653], [3.552, 1.296, 6.081], [1.809, 5.321, 7.1], [0.113, 8.165, 12.608], [9.44, 5.14, 6.649], [1.423, 5.681, 8.653], [2.34, 0.419, 6.715], [6.118, 4.513, 13.412], [8.935, 7.883, 5.981], [7.305, 10.165, 7.567], [1.619, 9.139, 10.579], [4.746, 4.236, 12.696], [4.047, 4.688, 8.794], [1.264, 8.144, 6.48], [5.156, 1.198, 8.099], [0.493, 4.634, 6.379], [6.207, 7.89, 9.934], [4.774, 10.065, 12.071], [8.72, 3.453, 10.31], [9.471, 5.82, 8.127], [0.996, 1.225, 6.309], [10.416, 8.448, 5.576], [7.54, 1.463, 16.078], [2.024, 6.709, 6.233], [6.22, 2.295, 5.971], [6.49, 9.203, 6.518], [7.465, 2.416, 8.287], [5.609, 8.139, 7.374], [10.269, 7.234, 10.262], [2.268, 9.375, 6.193], [0.272, 1.829, 10.786], [5.518, 10.246, 5.784], [4.423, 5.147, 24.298], [1.18, 2.776, 18.088], [6.908, 10.396, 22.53], [8.382, 3.397, 23.917], [7.426, 7.03, 20.232], [10.473, 0.903, 16.544], [6.88, 7.696, 16.326], [1.658, 3.393, 22.532], [4.425, 8.645, 24.295], [6.905, 3.398, 22.535], [9.63, 3.405, 22.33], [4.426, 1.646, 24.295], [1.092, 5.234, 20.581], [5.793, 5.147, 22.825], [4.383, 10.398, 22.338], [9.272, 8.917, 16.703], [5.949, 1.686, 20.669], [1.658, 6.893, 22.534], [1.983, 1.641, 24.345], [9.678, 1.648, 24.284], [5.9, 10.154, 18.669], [0.544, 5.144, 22.817], [9.374, 3.568, 19.363], [7.237, 8.648, 24.346], [1.982, 5.141, 24.347], [0.916, 1.604, 20.74], [0.705, 8.672, 20.687], [8.436, 1.495, 20.832], [7.654, 3.203, 20.408], [0.547, 8.642, 22.814], [4.379, 6.899, 22.339], [4.443, 4.163, 19.416], [8.559, 8.792, 20.408], [3.408, 6.984, 15.533], [7.37, 10.453, 20.261], [0.205, 6.658, 16.204], [4.666, 8.539, 18.979], [0.548, 1.643, 22.814], [7.238, 1.646, 24.345], [4.702, 2.144, 17.059], [3.268, 1.042, 19.255], [10.208, 9.979, 15.192], [6.322, 3.387, 16.4], [1.983, 8.644, 24.345], [6.19, 5.774, 14.396], [6.907, 6.896, 22.535], [1.66, 10.394, 22.528], [9.851, 8.88, 18.832], [7.09, 5.145, 20.757], [1.904, 6.472, 11.365], [9.676, 5.149, 24.291], [4.871, 2.237, 19.018], [9.678, 8.645, 24.286], [8.384, 6.895, 23.918], [4.378, 3.402, 22.34], [9.63, 6.897, 22.329], [7.236, 5.146, 24.348], [3.128, 3.392, 23.924], [8.384, 10.395, 23.915], [5.795, 1.646, 22.823], [9.634, 10.397, 22.329], [3.13, 10.392, 23.921], [5.761, 6.708, 18.991], [0.73, 3.372, 19.873], [2.363, 1.267, 12.66], [1.904, 7.04, 20.12], [3.13, 6.892, 23.924], [5.796, 8.647, 22.823], [1.996, 10.408, 20.325], [6.177, 9.932, 14.884], [8.66, 7.059, 18.597], [2.056, 7.721, 16.6], [8.194, 4.257, 16.565], [5.191, 7.672, 14.611], [8.667, 6.533, 16.264], [7.154, 9.865, 16.87], [0.77, 2.275, 12.955], [3.474, 9.06, 17.487], [9.117, 2.318, 17.472], [5.275, 4.962, 17.096], [9.786, 1.024, 14.011], [2.104, 3.932, 12.319], [2.15, 1.014, 16.971], [6.069, 8.602, 20.686], [8.921, 6.743, 14.147], [3.369, 6.469, 18.653], [2.073, 1.943, 15.334], [8.575, 10.59, 18.562], [1.016, 10.24, 18.62], [7.307, 4.597, 12.294], [4.042, 2.548, 11.691], [3.219, 8.691, 20.298], [6.897, 2.787, 18.506], [0.985, 7.537, 18.486], [1.551, 9.438, 15.636], [7.131, 0.858, 13.793]]}, "notes_on_the_results": {"known_limit": "Where our DFT code holds a lanthanide's 4f shell in the core, it uses pslibrary's PAW files with an added f projector. That projector was set by agreement with VASP, so a repeat in VASP isn't wholly independent. "}, "run_times": ["melt and quench of 2 cells with the learned potential PET-MAD, 64 runs (168 atoms): 2,068 to 5,717 s each on 4 vCPUs (AMD EPYC, Intel Xeon).", "r²SCAN relaxation in our DFT code, 128 runs (168 atoms): 324 to 1,745 s each on 16 vCPUs (AMD EPYC, Intel Xeon).", "HSE06 single point in our DFT code, 4 runs (168 atoms): 558 to 1,203 s each on 16 vCPUs (AMD EPYC, Intel Xeon)."]}